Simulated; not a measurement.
{"formula": "Cr4SbSe8", "space_group": "R-3m", "property": "electric field gradients and quadrupole couplings", "method": {"name": "r²SCAN", "program": "dft", "known_error": "In our tests on 74 crystals, none a known magnet or with a U, 83 quadrupole couplings lay typically 10% from the measured ones, but small ones can be far off, and in four salts with nearly degenerate d orbitals Fe's Mössbauer splittings were mostly 1.6 to 3 times too large."}, "notes": ["The gradients are for atoms at rest. Vzz is the tensor's principal value of largest size. A coupling is the size of eQVzz/h, for the isotope's tabulated quadrupole moment Q (Stone, IAEA, INDC(NDS)-0833, 2021). A site's number counts its element's sites in the structure's order.", "Spin–orbit coupling is left out, which can move the gradients at and beside Sb. In our tests it moved some heavy elements' by next to nothing, and Bi's in Bi₂Se₃ by over half.", "The gradients are those of the magnetic state, whose order, uneven filling of the orbitals or slight distortion can give a site a gradient or an asymmetry that the structure's symmetry forbids. Where it makes a site's atoms differ, the largest is given. An NQR line leaves out the hyperfine field of that order, which would split it.", "The remaining notes are on the crystal's structure and ground state.", "Without a U, r²SCAN can turn an insulating sulfide or selenide with moments into a metal, as r²SCAN did GaV₄S₈ in our tests, though most such metals had no gap in HSE06 either.", "r²SCAN can give a metal moments that are too large, or that the real one lacks, and can choose the wrong order."], "structure": {"cell": {"a": 7.274, "c": 19.778}, "sites": [["Cr", "3a", 0, 0, 0], ["Cr", "9e", 0.5, 0, 0], ["Sb", "3b", 0, 0, 0.5], ["Se", "6c", 0, 0, 0.2609], ["Se", "18h", 0.1658, 0.8342, 0.5945]], "relaxed_in": "r²SCAN", "starting_structure": "a calculated one from the Alexandria database"}, "values": {"sites": {"Cr1": {"Vzz_1e21_V_per_m2": 0.92, "asymmetry": 0.0, "isotope": "53Cr", "quadrupole_coupling_size_MHz": 3.34, "highest_NQR_line_MHz": 1.67}, "Cr2": {"Vzz_1e21_V_per_m2": -1.76, "asymmetry": 0.42, "isotope": "53Cr", "quadrupole_coupling_size_MHz": 6.39, "highest_NQR_line_MHz": 3.29}, "Sb": {"Vzz_1e21_V_per_m2": -6.65, "asymmetry": 0.0, "Vzz_axis": "along c", "isotope": "121Sb", "quadrupole_coupling_size_MHz": 87.3, "highest_NQR_line_MHz": 26.2}, "Se1": {"Vzz_1e21_V_per_m2": -11.7, "asymmetry": 0.0}, "Se2": {"Vzz_1e21_V_per_m2": 16.3, "asymmetry": 0.41}}}, "ground_state": {"method": "r²SCAN", "program": "dft", "energy_above_hull_meV_per_atom": 72, "magnetic_order": "ferromagnetic"}, "notes_on_the_results": {"notes": ["By Löwdin's projections, Sb's p orbital along the axis of Vzz holds 0.79 electrons, and the two across it 0.76 each on average. These counts move charge from anions to cations, so they compare only between sites with like neighbours, and to about 0.03 electron. In our tests an imbalance of under 0.2 electron followed the gradient poorly.", "At Cr1, Cr2, Se1 and Se2, a coarser mesh of k-points may change the gradient by up to a quarter, or by 0.04 × 10²¹ V/m² where it is small."]}, "run_times": {"this_property": ["r²SCAN single point with electric field gradients, 2 runs (13 atoms, spin-polarised): 40 s (9×9×9 k-mesh) and 49 s (7×7×7 k-mesh) on 16 vCPUs.", "r²SCAN single point (13 atoms, 400 k-points, spin-polarised): 44 s on 16 vCPUs (Intel Xeon).", "Together these used 35 vCPU-minutes."]}}